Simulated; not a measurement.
{"formula": "CsHoCdTe3", "space_group": "Cmcm", "property": "point defect", "of": {"defect": "N on Te's site", "site": ["Te", "8f", 0, 0.3758, 0.5442]}, "method": {"name": "r²SCAN+rVV10 supercell at one k-point, searched from several starting structures in PBEsol, corrected for its size, and set against HSE06's band edges", "program": "VASP 6.6.1, with our DFT code for the band edges and the permittivity, and pydefect 0.10.1 for the correction", "known_error": "Twenty-four acceptors' levels were 0.26 eV from measured ones on average, and mostly too deep; formation energies were 0.5 eV off for Schottky and Frenkel pairs, nearly all in halides, and a like calculation of neutral oxygen vacancies was 0.8 eV off."}, "notes": ["Charges from +1 to −1 were calculated, in a supercell of 48 atoms whose images lie 10.7 Å apart. There, at one mean-value k-point, away from Γ, VASP relaxed twelve defect structures with PBEsol, and then, with r²SCAN+rVV10, the best at each charge that the defect held. A relaxation stops, often at its first step in the second functional, once it is predicted to gain under 4 meV more in the first or 8 meV in the second, and that gain is counted. One that runs out of steps may have up to 50 meV left. The size correction (after Kumagai and Oba) uses a static permittivity of 7.3 to 14.3 by axis. Of two sites it is on the one that is lowest at a charge of −1, by 0.03 eV in PBEsol. Its other charges were started only there, and on another site its levels may differ.", "N₂ is taken as no richer than at 1000 K and 1 bar, and all else is at 0 K.", "The remaining notes are on the crystal's structure and ground state.", "Ho is calculated as trivalent, with its 4f electrons held in the core, so their moment and levels are left out. Its PAW file is pslibrary's, regenerated with an added f projector that was set by agreement with VASP.", "The gap in r²SCAN+rVV10 is typically 20 to 30% too narrow, by our tests.", "With spin–orbit coupling a gap in r²SCAN+rVV10 is usually too narrow, so it needn't be nearer the real one than the gap without.", "The ground state's values with spin–orbit coupling are our DFT code's without it, plus the changes that VASP finds in r²SCAN, since our DFT code can't add it with our PAW files that hold 4f electrons in the core."], "caution": "Some of these results are doubtful; see the notes after them.", "values": {"host_band_gap_eV": 2.19, "stable_charges": [1, -1], "transition_levels": [{"charges": "+1/-1", "above_valence_band_eV": 0.29, "below_conduction_band_eV": 1.91}], "formation_energy_with_fermi_level_at_valence_band_top_eV": {"+1": 2.32, "-1": 2.9}, "formation_energy_with_fermi_level_in_mid_gap_eV": 1.8, "growth_for_these_energies": {"favours_the_defect": "most", "chemical_potentials_from_elements_at_0_K_eV": {"N": -1.03, "Te": -0.8}, "in_equilibrium_with": ["N₂ gas at 1000 K and 1 bar", "solid CsHoTe₂ (structure by analogy)", "solid HoN from the Materials Project", "solid Cs₂Cd₃Te₄ from the Materials Project"]}}, "structure": {"cell": {"a": 4.476, "b": 16.729, "c": 11.731}, "sites": [["Cs", "4c", 0, 0.2512, 0.25], ["Ho", "4a", 0, 0, 0], ["Cd", "4c", 0, 0.5414, 0.25], ["Te", "4c", 0, 0.936, 0.25], ["Te", "8f", 0, 0.3758, 0.5442]], "relaxed_in": "r²SCAN+rVV10", "starting_structure": "a measured one from the Crystallography Open Database"}, "ground_state": {"method": "r²SCAN+rVV10", "program": "our DFT code", "energy_above_hull_meV_per_atom": 0, "magnetic_order_without_4f_moments": "none"}, "notes_on_the_results": {"notes": ["Aligned by the mean electrostatic potential, HSE06's valence-band top lies 0.21 eV below r²SCAN+rVV10's, and its conduction-band bottom 0.15 eV above r²SCAN+rVV10's, whose gap is 1.84 eV with the supercell's settings. These values leave out spin–orbit coupling, which narrows the ground state's gap by 0.25 eV. The 4f electrons of Ho are held in the core, so any band edge, level or trapping that they would bring is left out. Unless it is said below, a deep level stays put while those edges move, so its depth changes by that edge's shift.", "The level (+1/−1) takes more than one electron at once (negative U), and there the charge 0 lies 0.10 eV higher with its hole self-trapped (and its self-interaction taken out).", "At a charge of −1, it has 2 Ho at 2.12 Å and 1 Cd at 2.19 Å, where Te had 1 Cd at 2.78 Å and 2 Ho at 3.10 Å, and lies 1.0 Å off the site. At a charge of +1, it has 1 Te at 2.17 Å, 2 Ho at 2.29 Å and 1 Cd at 2.37 Å, where Te had 1 Cd at 2.78 Å and 2 Ho at 3.10 Å, and lies 2.0 Å off the site.", "The following capture's numbers are only for information, and aren't settled, since one of its two states is never stable. At a charge of 0 the defect can capture an electron from the conduction-band bottom, which frees 2.01 eV. The atoms then move, by 6.5 amu^½ Å in mass-weighted distance, and give 0.76 eV to phonons, so the emission peaks at 1.24 eV. Of that relaxation, 0.13 eV is the correction for the cell's size, mostly for the ions' polarisation beyond it. The motion and its forces are only those within the cell. By the forces that set off that motion, the phonons' mean energy is 17 meV, and so the Huang–Rhys factor is 45. That makes the band 0.27 eV wide at half its height in the cold, and 0.48 eV at 300 K. The two states' parabolas cross 0.51 eV up, which is the classical barrier to capture without light. Any error in HSE06's gap passes into these energies. This capture is at the level (0/−1), 0.19 eV above the valence-band top and 2.01 eV below the conduction-band bottom. That isn't among the levels above, since the state at a charge of 0 misses being stable by 0.10 eV where it comes nearest. In that state the hole traps itself. 37% of its orbital is on one N, with 29% on one Te and 20% in all on two Ho nearby. The N's 2 bonds to Ho, of 2.12 Å, lengthen by 0.07 Å, and its bond to Cd, of 2.19 Å, lengthens by 0.04 Å. The N moves 0.26 Å relative to those neighbours.", "With the Fermi level at the valence-band top, the formation energy is 2.71 eV at a charge of 0. By these runs that charge is never stable.", "At a charge of +1 it has moved so far that it is really an interstitial beside a vacancy. Only the nearest neighbours are listed, so longer bonds may be left out.", "The remaining notes are on the crystal's structure and ground state.", "The ground state's band edges weren't searched for again with spin–orbit coupling, so its gap with that may be too wide."]}, "run_times": {"this_property": ["Our DFT code, r²SCAN single point, 2 runs (12 atoms): 14 s (24 k-points) and 29 s (120 k-points) on 4 vCPUs (Intel Xeon).", "Our DFT code, r²SCAN single point with band energies (12 atoms, 24 k-points, bands at 48 k-points): 6 s on 16 vCPUs (AMD EPYC).", "Our DFT code, r²SCAN single point with band energies, 2 runs (12 atoms): 20 s (24 k-points, bands at 8 k-points) and 31 s (81 k-points, bands at 4 k-points) on 4 vCPUs (Intel Xeon).", "Our DFT code, HSE06 single point with band energies (12 atoms, 24 k-points, bands at 1 k-point): 2.5 min on 16 vCPUs (AMD EPYC).", "Our DFT code, r²SCAN DFPT Γ-point phonons, permittivity and Born charges with their ground state (12 atoms, 48 k-points, 256-point k-mesh for the field's response in a reduced basis): 9.7 min on 16 vCPUs (AMD EPYC).", "pydefect, finite-size charge corrections, 14 runs: 2 to 4 s each on 4 vCPUs, summing to 33 s.", "Its runs, timed or not, include those on the perfect crystal, and any on an element, but not those behind its hull of competing phases."]}}